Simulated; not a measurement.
{"formula": "Sr6Au5As", "space_group": "Immm", "property": "electric field gradients and quadrupole couplings", "method": {"name": "r²SCAN", "program": "dft", "known_error": "These runs use's own PAW data, which differ from the ground state's."}, "notes": ["The gradients are for atoms at rest. Vzz is the tensor's principal value of largest size. A coupling is the size of eQVzz/h, for the isotope's tabulated quadrupole moment Q (Stone, IAEA, INDC(NDS)-0833, 2021). A site's number counts its element's sites in the structure's order.", "Spin–orbit coupling is left out, which can move the gradients at and beside Au. In our tests it moved some heavy elements' by next to nothing, and Bi's in Bi₂Se₃ by over half."], "caution": "Some of these results are doubtful; see the notes after them.", "values": {"sites": {"Sr1": {"Vzz_1e21_V_per_m2": 2.3, "asymmetry": 0.17, "isotope": "87Sr", "quadrupole_coupling_size_MHz": 17.0, "highest_NQR_line_MHz": 2.82}, "Sr2": {"Vzz_1e21_V_per_m2": -1.77, "asymmetry": 0.23, "isotope": "87Sr", "quadrupole_coupling_size_MHz": 13.1, "highest_NQR_line_MHz": 2.17}, "Au1": {"Vzz_1e21_V_per_m2": 13.3, "asymmetry": 0.44, "Vzz_axis": "along b", "isotope": "197Au", "quadrupole_coupling_size_MHz": 177, "highest_NQR_line_MHz": 91.1}, "Au2": {"Vzz_1e21_V_per_m2": 4.13, "asymmetry": 0.73, "Vzz_axis": "along a", "isotope": "197Au", "quadrupole_coupling_size_MHz": 54.6, "highest_NQR_line_MHz": 29.6}, "Au3": {"Vzz_1e21_V_per_m2": -6.28, "asymmetry": 0.07, "Vzz_axis": "along b", "isotope": "197Au", "quadrupole_coupling_size_MHz": 83.0, "highest_NQR_line_MHz": 41.6}, "As": {"Vzz_1e21_V_per_m2": null}}}, "structure": {"cell": {"a": 5.35, "b": 7.63, "c": 16.296}, "sites": [["Sr", "4g", 0, 0.2571, 0], ["Sr", "8l", 0, 0.2464, 0.3366], ["Au", "2b", 0, 0.5, 0.5], ["Au", "4i", 0, 0, 0.1657], ["Au", "4j", 0.5, 0, 0.3225], ["As", "2c", 0.5, 0.5, 0]], "relaxed_in": "r²SCAN", "starting_structure": "a guess, made by putting other elements into a known structure and scaling its cell"}, "ground_state": {"method": "r²SCAN", "program": "dft", "energy_above_hull_meV_per_atom": 63, "magnetic_order": "none"}, "notes_on_the_results": {"notes": ["In 10²¹ V/m², Vzz comes out as −0.09 (asymmetry 0.36) at As. That isn't given as a value, since it changes much with the k-points.", "At Au2, a coarser mesh of k-points changes the gradient by 17%.", "At Au3, a coarser mesh of k-points changes the gradient by 11%.", "By Löwdin's projections in the DFT code, Au1's d orbitals hold 9.72 electrons, and dxy + dx²−y² − (dxz + dyz)/2 − dz² is −0.02, with z along the axis of Vzz; Au2's d orbitals hold 9.71 electrons, and dxy + dx²−y² − (dxz + dyz)/2 − dz² is 0.00, with z along the axis of Vzz; Au3's d orbitals hold 9.72 electrons, and dxy + dx²−y² − (dxz + dyz)/2 − dz² is +0.01, with z along the axis of Vzz. These counts move charge from anions to cations, so they compare only between sites with like neighbours, and to about 0.03 electron. A positive imbalance makes Vzz more positive, but uneven p orbitals, which aren't counted, often outweigh it.", "The gradient at Au1, Au2 and Au3 is less sure than the known error says. Those of linear gold(I) were 11 to 38% too small, and those of square-planar gold(III) up to 1.9 mm/s off, most of all where the measured one is near zero.", "At Sr1 and Sr2, a coarser mesh of k-points may change the gradient by up to a quarter, or by 0.04 × 10²¹ V/m² where it is small."]}, "run_times": {"this_property": ["r²SCAN single point with electric field gradients (12 atoms, 560 k-points): 2.3 min on 4 vCPUs (Intel Xeon).", "r²SCAN single point with electric field gradients on a coarser k-mesh as a check (12 atoms, 243 k-points): 46 s on 4 vCPUs (Intel Xeon).", "r²SCAN single point (12 atoms, 243 k-points): 49 s on 4 vCPUs (AMD EPYC).", "Together these used 15 vCPU-minutes."]}}